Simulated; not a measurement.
{"formula": "La2Zn5In", "space_group": "Cmcm", "property": "orbital make-up of the electronic states", "method": {"name": "r²SCAN, with Löwdin's projections of the states", "program": "our DFT code", "known_error": "In our tests on 61 crystals, our DFT code and VASP agreed within 0.05 eV on a centre and 1 point on a share nine times in ten, but another choice of orbitals often changes a share by 10 to 60% of itself, and typically moves a centre by 0.1 eV, or by 0.3 for an early metal's d and 0.7 for a metal's p."}, "notes": ["Our DFT code projects the states on free atoms' orbitals, made orthogonal by Löwdin's method, and our own script averages over energy, so counts and shares are approximate.", "A shell's centre is the mean energy of the middle 80% of its filled states, over all its element's atoms, and its marks are the means around their 10% and 90% points. Its count includes its share of the bonds, so a formally empty shell has one too.", "In our tests against measurement (in arXiv:1505.05245 and arXiv:2007.11150), r²SCAN put the d states of Zn and Cd 1.6 to 3.2 eV too high.", "Energies are from the Fermi level, and states are counted down to −12 eV, or −17 for La 5d, Zn 3d, In 5s and In 5p. A shell may have gaps between its marks, so its centre is a mean and needn't be a level. Weight in a distant band can pull a mark far out, and the centre too.", "Densities of states are of both spins, and are converged to about 5%, except beside narrow peaks and in dips. Those at the Fermi level are averaged over about 0.1 eV, so beside a steep edge they take in its tail.", "The rest of the states lies in shells that aren't named, such as most elements' outer s, or in no orbital, as between the atoms. Most metals' empty p shells aren't projected on, so their neighbours' counts and shares take in part of that weight.", "The d shell of La is wide enough to take in part of the neighbours' states, so its weight in the filled states and at the Fermi level can be too high.", "The f shell of La is empty in the free atom, so its count is mixed in from other states, and its weight in the filled states and at the Fermi level depends much on the projection.", "These states are calculated without spin–orbit coupling, which would split In 5p."], "structure": {"cell": {"a": 4.546, "b": 16.746, "c": 9.125}, "sites": [["La", "4a", 0, 0, 0], ["La", "4c", 0, 0.2097, 0.25], ["Zn", "4c", 0, 0.399, 0.25], ["Zn", "8f", 0, 0.1836, 0.6093], ["Zn", "8f", 0, 0.3449, 0.5128], ["In", "4c", 0, 0.559, 0.25]], "relaxed_in": "r²SCAN", "starting_structure": "a calculated one from the Alexandria database"}, "values": {"filled_shells": {"La 5d": {"electrons_per_atom": 2.7, "centre_eV": -1.87, "lower_mark_eV": -5.8, "upper_mark_eV": -0.2}, "La 4f": {"electrons_per_atom": 0.2, "centre_eV": -1.18, "lower_mark_eV": -4.5, "upper_mark_eV": -0.1}, "Zn 3d": {"electrons_per_atom": 10.0, "centre_eV": -7.26, "lower_mark_eV": -7.7, "upper_mark_eV": -6.8}, "In 5s": {"electrons_per_atom": 1.3, "centre_eV": -5.5, "lower_mark_eV": -7.5, "upper_mark_eV": -2.5}, "In 5p": {"electrons_per_atom": 2.8, "centre_eV": -1.58, "lower_mark_eV": -4.8, "upper_mark_eV": -0.3}}, "states_at_the_fermi_level_per_eV_per_atom": 0.5, "mean_states_per_eV_per_atom_in_ranges_from_the_fermi_level": {"−1.5 to 0 eV": 0.61, "−0.3 to 0 eV": 0.69, "0 to 0.3 eV": 0.55, "0 to 1.5 eV": 0.4}, "shares_at_the_fermi_level_percent": {"La 5d": 45, "In 5p": 16, "La 4f": 5, "Zn 3d": 1, "In 5s": 1, "the rest": 32}, "states_at_the_fermi_level_per_eV_per_atom_of_its_element": {"La 5d": 0.9, "La 4f": 0.11, "Zn 3d": 0.008, "In 5s": 0.02, "In 5p": 0.65}}, "ground_state": {"method": "r²SCAN", "program": "our DFT code", "energy_above_hull_meV_per_atom": 22, "magnetic_order": "none"}, "notes_on_the_results": {"notes": ["Within 1.5 eV of the Fermi level the density of states, per eV and atom and averaged over about 0.1 eV, is highest (0.86) at −0.30 eV. It stays above half of that from −1.28 to +0.38 eV. Within 1.5 eV of the Fermi level it is lowest (0.23) at +0.80 eV."]}, "run_times": {"this_property": ["Our DFT code, r²SCAN single point with density of states (16 atoms, 256 k-points, 1,800-point k-mesh for the density of states): 94 s on 16 vCPUs (AMD EPYC)."]}}